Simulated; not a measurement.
{"formula": "Hf4NiCuAs2", "space_group": "Pm", "property": "plasma frequency and Fermi velocity", "method": {"name": "r²SCAN", "program": "The DFT code and BoltzTraP2 26.3.1", "known_error": "In our tests on 28 metals, its plasma frequencies missed the measured ones by 13% in the median and were mostly too high, most of all in the magnets Fe and FeSn, at 1.7 and 2.6 times the measured."}, "notes": ["BoltzTraP2 interpolated the bands from 1100 irreducible k-points. The sums over the Fermi surface are at 300 K, without spin–orbit coupling. The plasma frequency is Drude's, unscreened. All electrons are taken to have one mean free path λ, which isn't calculated. Correlations that make electrons heavier are left out.", "These are the figures of the magnetic order that is given, and can change much with that order."], "caution": "The crystal's structure or ground state is in some doubt; see the notes after the results.", "values": {"plasma_frequency_eV": 3.24, "rms_fermi_velocity_1e5_m_per_s": 3.51, "resistivity_times_mean_free_path_1e-16_ohm_m2": 17.6, "lowest_plasma_frequency_eV": 1.95, "highest_plasma_frequency_eV": 4.7, "resistivity_times_mean_free_path_along_best_axis_1e-16_ohm_m2": 8.75, "resistivity_times_mean_free_path_along_worst_axis_1e-16_ohm_m2": 45.9, "spin_polarisation_of_current_percent": 13}, "structure": {"cell": {"a": 5.278, "b": 3.659, "c": 7.577, "beta": 109.68}, "sites": [["Hf", "1a", 0, 0, 0], ["Hf", "1a", 0.4845, 0, 0.4995], ["Hf", "1b", 0.0663, 0.5, 0.6541], ["Hf", "1b", 0.5416, 0.5, 0.1349], ["Ni", "1a", 0.4078, 0, 0.8632], ["Cu", "1b", 0.1404, 0.5, 0.2822], ["As", "1a", 0.9024, 0, 0.3634], ["As", "1b", 0.6398, 0.5, 0.7825]], "relaxed_in": "r²SCAN", "starting_structure": "a calculated one from the Open Quantum Materials Database"}, "ground_state": {"method": "r²SCAN", "program": "dft", "energy_above_hull_meV_per_atom": 9, "magnetic_order": "ferromagnetic", "kind_of_order_is_decided_in_this_method": false}, "notes_on_the_results": {"notes": ["The plasma frequency is 4.70 eV along b, 2.38 along a and 1.95 normal to the ab plane, with a root mean square of 3.24.", "The resistivity times λ is 8.75 × 10⁻¹⁶ Ω m² along b, 29.0 at 3° from a and 45.9 at 3° from the normal to the ab plane, with a harmonic mean of 17.6.", "The mean plasma frequency is 2.44 eV for the majority spin and 2.13 eV for the minority spin, which add in squares. In these sums the two spins have 0.29 and 0.28 states per eV and atom, with root-mean-square velocities of 3.70 and 3.30 × 10⁵ m/s. With one relaxation time, the current's spin polarisation is 13%, in favour of the majority spin.", "The remaining notes are on the crystal's structure and ground state.", "The magnetic order is undecided, since the lowest states are too close to rank with confidence. DFT often gives a metal weak moments that the real one lacks, so this one's may not be real."]}, "run_times": {"this_property": ["r²SCAN single point with band energies, 6 runs (8 atoms, 630 k-points, spin-polarised): from 65 s (bands at 162 k-points) to 1.7 min (bands at 550 k-points) on 16 vCPUs, summing to 8.9 min.", "BoltzTraP2, band interpolation and Boltzmann transport, 3 runs (8 atoms, 10 bands): from 4 s (416 irreducible k-points) to 8 s (1,100 irreducible k-points) on 4 vCPUs (AMD EPYC), summing to 17 s.", "Together these used 2.4 vCPU-hours."]}}